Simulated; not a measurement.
{"formula": "LiMn2SbO6", "space_group": "R3", "property": "band gap", "method": {"name": "HSE06, without phonons or spin–orbit coupling, but for the values that name the coupling", "program": "dft", "known_error": "In our tests on 44 magnetic insulators of 3d metals, HSE06 missed the measured gap, mostly an edge of absorption, by 0.7 eV on average, and was usually too wide."}, "notes": ["The least direct gap is taken within one spin.", "HSE06's band edges were sought on its k-mesh, at points where the ground state's bands lie at or near their edges, and where its own levels pointed to a narrower gap. So a place that symmetry doesn't fix is usually taken from those bands, and is only rough.", "That is with the moments along c, and is only an estimate, since a magnet's band edges may be other states in the two methods.", "Coordinates of k are in the reciprocal axes of the conventional cell.", "The remaining notes are on the crystal's structure and ground state.", "r²SCAN+U can choose the wrong magnetic order, or give one to a crystal that really has none."], "structure": {"cell": {"a": 5.101, "c": 14.406}, "sites": [["Li", "3a", 0, 0, 0], ["Mn", "3a", 0, 0, 0.2118], ["Mn", "3a", 0, 0, 0.728], ["Sb", "3a", 0, 0, 0.5271], ["O", "9b", 0.0165, 0.3101, 0.1282], ["O", "9b", 0.0442, 0.7033, 0.2805]], "relaxed_in": "r²SCAN+U (U = 1.7 eV on Mn)", "starting_structure": "a calculated one from the Alexandria database"}, "values": {"band_gap_eV": 1.89, "gap_type": "indirect", "valence_top_at": "zone-boundary point k = (0.5, 0, 0.5)", "conduction_bottom_at": "near k = (0.19, 0.26, 0.86)", "least_direct_gap_eV": 2.04, "least_direct_gap_at": "zone-boundary point k = (0.5, 0, 0.5)", "band_gap_with_spin_orbit_eV": 1.89, "sizes_of_the_largest_moments_within_atomic_spheres_μB": {"Mn": 4.14}}, "ground_state": {"method": "r²SCAN+U", "program": "dft", "energy_above_hull_meV_per_atom": 42, "band_gap_eV": 1.04, "band_gap_with_spin_orbit_eV": 1.04, "magnetic_order": "ferromagnetic"}, "notes_on_the_results": {"notes": ["Both edges belong to the majority spin.", "Spin–orbit coupling doesn't change the gap in r²SCAN+U on this structure, and so is taken not to change HSE06's."]}, "run_times": {"this_property": ["HSE06 single point with band energies (10 atoms, 4×4×4 k-mesh, bands at 2 k-points, spin-polarised): 16 s on 16 vCPUs (AMD EPYC)."]}}